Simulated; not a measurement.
{"formula": "Rb8AuI4Cl3", "space_group": "R-3m", "property": "relaxed structure and formation energy", "method": {"name": "r²SCAN+rVV10", "program": "our DFT code"}, "notes": ["A learned potential took the relaxation's first steps, and DFT finished it. No distortion of lower symmetry was looked for, except any that an order of spins or orbitals brings, so the crystal may be unstable against one.", "The values with spin–orbit coupling rest on a further run, with no atom moved. All the others leave it out. In our tests on six compounds, our DFT code and VASP differed by 0.01 eV per atom on average in the coupling's effect on the formation energy.", "The hull is built from a list of measured and predicted phases of these elements, in the same method. Most of those were relaxed by a learned potential and then loosely by DFT, which in a few left the potential's cell as it was.", "In our tests the cohesive energies of 22 transition metals missed by 0.4 eV per atom on average, and a compound carries its elements' errors in proportion.", "A label such as Rb1 counts that element's sites, in the structure's order.", "The formation energy is relative to bcc Rb, fcc Au, solid I₂ and Cl₂ molecules.", "Our list of phases has no other structure of this formula, so none was compared.", "In our tests on compounds of Rh, Ir, Pd, Pt or Au with oxygen or a halogen, the gap in r²SCAN+rVV10 was typically 30 to 50% narrower than HSE06's, which may itself be too wide.", "With spin–orbit coupling a gap in r²SCAN+rVV10 is usually too narrow, so it needn't be nearer the real one than the gap without."], "caution": "Some of these results are doubtful; see the notes after them.", "values": {"formation_energy_eV_per_atom": -1.713, "energy_above_hull_meV_per_atom": 30, "cohesive_energy_eV_per_atom": 2.98, "band_gap_eV": 4.11, "density_g_per_cm3": 3.69, "volume_Å3_per_atom": 42.09, "magnetic_order": "none", "formation_energy_with_spin_orbit_eV_per_atom": -1.698, "band_gap_with_spin_orbit_eV": 3.9, "dimensions_of_bonding": 3, "is_polar": false, "nearest_neighbours_Å": {"Rb–Cl": 3.34, "Rb–Au": 3.41, "Rb–I": 3.56}, "neighbours": {"Rb1": "3 Cl at 3.35 Å and 3 I at 3.62 Å [RbCl₃I₃ octahedron, angles 86 to 95°]", "Rb2": "2 Cl at 3.34 Å, 1 Au at 3.41 Å and 3 I (1 at 3.56 and 2 at 3.63 Å)", "Au": "6 Rb at 3.41 Å [octahedron, angles 85 to 95°]", "I1": "6 Rb at 3.56 Å", "I2": "6 Rb (2 at 3.62 and 4 at 3.63 Å)", "Cl": "6 Rb (4 at 3.34 and 2 at 3.35 Å)"}, "lowest_mixture_of_other_formulas": [{"formula": "RbI", "space_group": "Fm-3m", "share_of_atoms": 0.5, "formation_energy_eV_per_atom": -1.71, "structure_is_from": "the Materials Project"}, {"formula": "RbCl", "space_group": "Pm-3m", "share_of_atoms": 0.375, "formation_energy_eV_per_atom": -2.282, "structure_is_from": "the Materials Project"}, {"formula": "RbAu", "space_group": "Cmcm", "share_of_atoms": 0.125, "formation_energy_eV_per_atom": -0.26, "structure_is_from": "Alexandria"}], "energy_above_that_mixture_meV_per_atom": 30}, "structure": {"cell": {"a": 9.836, "c": 24.111}, "sites": [["Rb", "6c", 0, 0, 0.2598], ["Rb", "18h", 0.1634, 0.8366, 0.592], ["Au", "3a", 0, 0, 0], ["I", "3b", 0, 0, 0.5], ["I", "9d", 0.5, 0, 0.5], ["Cl", "9e", 0.5, 0, 0]], "relaxed_in": "r²SCAN+rVV10", "before_relaxation": {"source": "a calculated one from the Alexandria database", "space_group": "R-3m", "cell": {"a": 10.119, "c": 24.676}, "sites": [["Rb", "6c", 0, 0, 0.2583], ["Rb", "18h", 0.1624, 0.8376, 0.5905], ["Au", "3a", 0, 0, 0], ["I", "3b", 0, 0, 0.5], ["I", "9d", 0.5, 0, 0.5], ["Cl", "9e", 0.5, 0, 0]]}}, "notes_on_the_results": {"notes": ["The RbCl in the mixture lies 5 meV per atom below its usual form, which is in space group Fm-3m (COD 9009736).", "The RbAu in the mixture lies 20 meV per atom below a measured form, which is in space group Pm-3m (COD 1517938).", "No moments survive from a start with parallel spins.", "Whether the band gap is direct is left open, since the calculated cell is nearly 4 copies of a smaller one, whose bands it folds together."], "on_the_method": {"known_error": "On compounds with a large volume per atom in our tests, it missed measured formation enthalpies by 0.06 eV per atom and volumes by 1.7% on average. Its competing phases and elements may have used any of our builds. Put on one zero, their energies agreed within 0.13 meV per atom in nine of ten, but about one magnetic run in fifty ended in another state."}}, "run_times": {"relaxation_and_ground_state": ["The learned potential PET-MAD, first guess at the structure, which DFT may not use (16 atoms): 10 s on 4 vCPUs (Intel Xeon).", "Our DFT code, r²SCAN+rVV10 single point, 2 runs (16 atoms): 19 s (2×2×2 k-mesh) and 38 s (16 k-points, spin-polarised) on 4 vCPUs (Intel Xeon).", "Our DFT code, r²SCAN+rVV10 relaxation, 2 runs (16 atoms): 12 s (16 k-points, 6 steps) and 15 s (4×4×4 k-mesh, 2 steps) on 16 vCPUs (Intel Xeon).", "Our DFT code, r²SCAN+rVV10 single point with band energies, 3 runs (16 atoms, 16 k-points): from 13 s (bands at 60 k-points) to 23 s (bands at 27 k-points) on 16 vCPUs, summing to 52 s.", "Our DFT code, r²SCAN+rVV10+SOC single point with band energies, 2 runs (16 atoms, 2×2×2 k-mesh): 13 s (bands at 7 k-points) and 19 s (with a search for the band edges over many further k-points) on 16 vCPUs (Intel Xeon).", "Together these used 34 vCPU-minutes."]}}